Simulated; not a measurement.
{"formula": "ZnInAlTe4", "space_group": "I-4", "property": "infrared spectrum", "method": {"name": "r²SCAN+rVV10, from the harmonic vibrations at Γ and the Born charges, with the response to a field in r²SCAN", "program": "dft", "known_error": "In our tests of r²SCAN on 200 measured infrared and Raman lines of 41 crystals, half of the frequencies were within 1.6% and nine in ten within 7%, soft ones worst, but no intensity was compared with a measurement."}, "notes": ["By symmetry, the optical modes are 3A, seen in Raman spectra alone; and 5B + 5E, seen in both Raman and infrared spectra.", "Only a few kinds of bond are examined in naming a mode's motion, so it may also stretch others.", "The lines are at their harmonic, transverse frequencies. Stability away from Γ wasn't calculated. Intensities are areas, averaged over directions and for a mole of the formula as it's written. A relative one has the largest as 100, and is null where symmetry forbids the line. Brackets give the direction of the field that is absorbed. Only the main shares of the kinetic energy are given.", "The values leave out spin–orbit coupling.", "The remaining notes are on the crystal's structure and ground state.", "The gap in r²SCAN+rVV10 is typically 20 to 30% too narrow, by our tests.", "With spin–orbit coupling a gap in r²SCAN+rVV10 is usually too narrow, so it needn't be nearer the real one than the gap without."], "caution": "Some of these results are doubtful; see the notes after them.", "values": {"infrared_active_lines": 10, "strongest_line_cm-1": 316, "its_intensity_km_per_mol": 442, "total_intensity_km_per_mol": 1356, "highest_polar_longitudinal_frequency_cm-1": 327, "lines": [{"frequency_cm-1": 57, "symmetry": "E (⊥ c)", "relative_intensity": 3, "raman_active": true, "kinetic_energy": "Te 73%, In 18%"}, {"frequency_cm-1": 66, "symmetry": "B (∥ c)", "relative_intensity": 0, "raman_active": true, "kinetic_energy": "Te 45%, In 32%, Zn 23%"}, {"frequency_cm-1": 75, "symmetry": "E (⊥ c)", "relative_intensity": 1, "raman_active": true, "kinetic_energy": "Te 64%, Zn 18%"}, {"frequency_cm-1": 97, "symmetry": "B (∥ c)", "relative_intensity": 0, "raman_active": true, "kinetic_energy": "Te 91%"}, {"frequency_cm-1": 103, "symmetry": "A", "relative_intensity": null, "raman_active": true, "kinetic_energy": "Te 100%"}, {"frequency_cm-1": 130, "symmetry": "A", "relative_intensity": null, "raman_active": true, "kinetic_energy": "Te 100%"}, {"frequency_cm-1": 143, "symmetry": "A", "relative_intensity": null, "raman_active": true, "kinetic_energy": "Te 100%"}, {"frequency_cm-1": 161, "symmetry": "E (⊥ c)", "relative_intensity": 8, "raman_active": true, "kinetic_energy": "Zn 53%, Te 33%", "motion": "stretches Zn–Te"}, {"frequency_cm-1": 167, "symmetry": "E (⊥ c)", "relative_intensity": 80, "raman_active": true, "kinetic_energy": "Te 48%, In 40%"}, {"frequency_cm-1": 177, "symmetry": "B (∥ c)", "relative_intensity": 36, "raman_active": true, "kinetic_energy": "In 50%, Te 44%"}, {"frequency_cm-1": 185, "symmetry": "B (∥ c)", "relative_intensity": 19, "raman_active": true, "kinetic_energy": "Zn 61%, Te 39%", "motion": "stretches Zn–Te"}, {"frequency_cm-1": 274, "symmetry": "B (∥ c)", "relative_intensity": 59, "raman_active": true, "kinetic_energy": "Al 88%", "motion": "stretches Al–Te"}, {"frequency_cm-1": 316, "symmetry": "E (⊥ c)", "relative_intensity": 100, "raman_active": true, "kinetic_energy": "Al 89%", "motion": "stretches Al–Te"}]}, "structure": {"cell": {"a": 6.145, "c": 11.891}, "sites": [["Zn", "2a", 0, 0, 0], ["In", "2b", 0, 0, 0.5], ["Al", "2c", 0, 0.5, 0.25], ["Te", "8g", 0.2279, 0.2502, 0.8618]], "relaxed_in": "r²SCAN+rVV10", "starting_structure": "a calculated one, made by putting other elements into a structure from the Materials Project or the Crystallography Open Database and relaxing it with the learned potential PET-OMat"}, "ground_state": {"method": "r²SCAN+rVV10", "program": "dft", "energy_above_hull_meV_per_atom": 0, "magnetic_order": "none"}, "notes_on_the_results": {"notes": ["The second strongest line, at 167 cm⁻¹, is 80% as strong as the strongest, so a small error could make them change places.", "The Born charges, as means over directions and each element's atoms, are 2.09 for Zn, 2.74 for In, 2.39 for Al and −1.80 for Te. A line's dipole needn't follow from the mean Born charges, since their principal values run from −2.29 to −0.91 for Te."]}, "run_times": {"this_property": ["r²SCAN+rVV10 finite-difference Γ-point phonons with their ground state (7 atoms, 75 k-points): 45 s on 16 vCPUs (AMD EPYC).", "r²SCAN DFPT permittivity and Born charges with their ground state (7 atoms, 75 k-points, 7×7×7 k-mesh for the density and further k-points of its own for the field's response): 45 s on 16 vCPUs (AMD EPYC).", "Together these used 24 vCPU-minutes."]}}